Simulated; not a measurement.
{"formula": "BaMo2(PO4)3", "space_group": "R-3c", "property": "orbital make-up of the electronic states", "method": {"name": "r²SCAN+U (U = 2.7 eV on Mo), with Löwdin's projections of the states", "program": "our DFT code", "known_error": "In our tests on eleven compounds of Cr to Ni, VASP's U, which acts on other orbitals than our DFT code's, gave the d states 1 to 9 points more of the valence edge, in one made the lowest empty state another band's, and moved the d states' centre up by up to 0.4 eV and the anion's p down by up to 0.6 in the five where those were compared, while another choice of orbitals often changes a share by 10 to 60% of itself."}, "notes": ["Our DFT code projects the states on free atoms' orbitals, made orthogonal by Löwdin's method, and our own script averages over energy, so counts and shares are approximate.", "A shell's centre is the mean energy of the middle 80% of its filled states, over all its element's atoms, and its marks are the means around their 10% and 90% points. Its count includes its share of the bonds, so a formally empty shell has one too.", "What a shell has below the lowest energy that is counted, as in the 2s bands of N, O and F, is left out, so its count can be short.", "Energies are from the Fermi level, and states are counted down to −12 eV, or −17 for Ba 5p. A shell may have gaps between its marks, so its centre is a mean and needn't be a level. Weight in a distant band can pull a mark far out, and the centre too.", "The U lowers the filled states of the shell that it acts on and raises the empty ones, so these figures depend on its size.", "Densities of states are of both spins, and are converged to about 5%, except beside narrow peaks and in dips. Those at the Fermi level are averaged over about 0.1 eV, so beside a steep edge they take in its tail.", "The rest of the states lies in shells that aren't named, such as most elements' outer s, or in no orbital, as between the atoms. Most metals' empty p shells aren't projected on, so their neighbours' counts and shares take in part of that weight.", "The empty d shell of Ba is projected on for the shares, and not for the counts.", "The d shell of Ba is wide enough to take in part of the neighbours' states, so its weight at the Fermi level can be too high.", "These states are calculated without spin–orbit coupling, which would split Ba 5p.", "The remaining notes are on the crystal's structure and ground state.", "r²SCAN+U can choose the wrong magnetic order, or give one to a crystal that really has none."], "caution": "The crystal's structure or ground state is in some doubt; see the notes after the results.", "structure": {"cell": {"a": 8.637, "c": 23.912}, "sites": [["Ba", "6b", 0, 0, 0], ["Mo", "12c", 0, 0, 0.1507], ["P", "18e", 0.2872, 0, 0.25], ["O", "36f", 0.0248, 0.1946, 0.9057], ["O", "36f", 0.0473, 0.2168, 0.1979]], "relaxed_in": "r²SCAN+U (U = 2.7 eV on Mo)", "starting_structure": "a measured one from the Crystallography Open Database"}, "values": {"filled_shells": {"Ba 5p": {"electrons_per_atom": 6.0, "centre_eV": -12.54, "lower_mark_eV": -12.6, "upper_mark_eV": -11.5}, "Mo 4d": {"electrons_per_atom": 3.8, "centre_eV": -3.78, "lower_mark_eV": -8.2, "upper_mark_eV": -0.5}, "P 3p": {"electrons_per_atom": 1.0, "centre_eV": -6.97, "lower_mark_eV": -8.1, "upper_mark_eV": -4.0}, "O 2p": {"electrons_per_atom": 5.0, "centre_eV": -4.76, "lower_mark_eV": -8.3, "upper_mark_eV": -2.4}}, "states_at_the_fermi_level_per_eV_per_atom": 0.16, "mean_states_per_eV_per_atom_in_ranges_from_the_fermi_level": {"−1.5 to 0 eV": 0.19, "−0.3 to 0 eV": 0.15, "0 to 0.3 eV": 0.18, "0 to 1.5 eV": 0.037}, "shares_at_the_fermi_level_percent": {"Mo 4d": 61, "O 2p": 34, "P 3p": 1, "Ba 5d": 1, "the rest": 3}, "states_at_the_fermi_level_per_eV_per_atom_of_its_element": {"Ba 5d": 0.02, "Mo 4d": 0.86, "P 3p": 0.008, "O 2p": 0.079}}, "ground_state": {"method": "r²SCAN+U", "program": "our DFT code", "energy_above_hull_meV_per_atom": 22, "magnetic_order": "ferromagnetic", "kind_of_order_is_decided_in_this_method": false}, "notes_on_the_results": {"notes": ["Within 1.5 eV of the Fermi level the density of states, per eV and atom and averaged over about 0.1 eV, is highest (0.30) at −0.60 eV. It stays above half of that from −1.33 to −0.48 eV. Within 1.5 eV of the Fermi level it is lowest (0.000) at the upper end of that range.", "The remaining notes are on the crystal's structure and ground state.", "Its volume ends 6% larger than in the measured structure from which it began, which is beyond the usual error.", "The magnetic order is undecided, since the lowest states are too close to rank with confidence.", "In its magnetic order, a distortion strains the crystal by up to 0.7% and shifts atoms by up to 0.08 Å, which is averaged out in the structure that is given.", "The electrons with a U may settle in several states, and this is the lowest that a search found in this cell.", "The ground state's Fermi level lies about 0.2 eV below a gap of about 2.9 eV, with 2 holes between them for every 36 atoms.", "The crystal comes out as a metal with its U, which suits insulators: a U favours moments, and an order of charges or orbitals that would open a gap can be missed."]}, "run_times": {"this_property": ["Our DFT code, r²SCAN+U single point with density of states, 2 runs (36 atoms, 180 k-points, 1,089-point k-mesh for the density of states, spin-polarised): 6.9 to 12 min each on 16 vCPUs (AMD EPYC).", "Of these, the runs added for the analysis of the shells (methods run: r²SCAN+U) used 3.2 vCPU-hours.", "Of these, the runs added for the analysis of the Fermi level (methods run: r²SCAN+U) used 1.8 vCPU-hours.", "A calculation may also rest on runs that weren't added for it."]}}